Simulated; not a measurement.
{"material": "amorphous Hf₅₄Zr₄₆ oxide", "family": "amorphous high-κ oxides", "design": {"base": "Hf", "second": "Zr", "second_percent": 46, "third": null, "third_percent": 0, "fourth": null, "fourth_percent": 0, "nitrogen": 0}, "nominal_atomic_percent": {"Hf": 18.0, "O": 66.67, "Zr": 15.33}, "method": "One cell of this glass, which learned potentials quenched from the melt and DFT then relaxed. One cell's values scatter about the glass's. Springs kept the hot anions from pairing. So fast a quench leaves more disorder than a real glass has, and the composition may really crystallise or unmix. VASP then calculated the cells in r²SCAN+rVV10 at one k-point, without spin. A cell counts as relaxed if no force is over 0.15 eV/Å. A learned potential proposes how the ions follow a strain or a field, and directions in which it slides are pinned. That can leave one cell's modulus a fifth too high. The moduli are Voigt's averages, an upper bound. Neighbours are counted within 1.32 times the cation's usual distance to its three nearest anions, and their means are over the cations. The mean bond length averages each kind of bond's median. The formation energy is from the elements' crystals and molecules, whose runs had their own cutoff and k-meshes, with no correction. The electrons' responses are plain r²SCAN's. The spectrum is of independent electrons on a finer mesh, with the empty bands raised by HSE06's shift. Tauc's line is fitted where α is 30,000 to 200,000 per cm, and no gap is given where it ends well below the cells' lowest transitions. The index is at 633 nm, from ε∞ in a finite field, with that spectrum's dispersion.", "check_against_measurements": {"summary": "Against measurements on dense films and bulk glasses of oxides and oxynitrides, this method's mean error, and its root-mean-square error in a change, were: density 1% low and 5% (45 cases); Young's modulus 18% low and 21% (29 cases); index 1% high and 3% (34 cases); dielectric constant κ 3% low and 37% (76 cases); Tauc gap 13% low and 23% (31 cases, and 1 with no value). Over amorphous materials of all sorts, they were 1% high and 2% for 50 bond lengths, and 1% high and 13% for 53 coordination numbers. No formation energy or thermal conductivity was compared.", "properties": {"density": {"bar": "met", "least_change_taken_as_resolved": "12%"}, "Young's modulus": {"bar": "missed, with an error in a change of 21% (23% among films), against a bar of 11% and 64% for predicting no change", "least_change_taken_as_resolved": "26%"}, "refractive index": {"bar": "missed, with an error in a change of 4.1% among films, against a bar of 3.5% and 19% for predicting no change", "least_change_taken_as_resolved": "7%"}, "dielectric constant κ": {"bar": "missed, with an error in a change of 37% (45% among films), against a bar of 15% and 90% for predicting no change", "least_change_taken_as_resolved": "57%"}, "Tauc gap": {"bar": "missed, with an error in a change of 23%, against a bar of 9% and 39% for predicting no change", "least_change_taken_as_resolved": "26%"}, "mean bond length": {"bar": "missed, with an error in a change of 2.7% among films, against a bar of 2% and 22% for predicting no change", "least_change_taken_as_resolved": "4%"}, "mean coordination number": {"bar": "missed, with an error in a change of 13% (15% among films), against a bar of 10% and 69% for predicting no change", "least_change_taken_as_resolved": "17%"}}}, "known_limit": "In the comparison with measurements, five of nine films with much La or Zr had a calculated κ of 1.6 to 1.8 times the measured one, though two of LaLuO₃ had a third too little. So a rise in κ that comes from adding either may not be real.", "atoms_in_the_cell": {"Hf": 18, "O": 66, "Zr": 15}, "density_g_per_cm3": 7.482, "youngs_modulus_gpa": 145.416, "mean_coordination": 6.364, "mean_bond_length_angstrom": 2.103, "formation_energy_ev_per_atom": -3.691, "bulk_modulus_gpa": 140.577, "shear_modulus_gpa": 54.767, "failures": [], "structure_from_the_learned_potential": {"cubic_cell_side_angstrom": 10.808, "positions_angstrom": {"Hf": [[5.295, 0.972, 0.471], [5.6, 2.205, 6.707], [10.18, 10.246, 3.748], [0.46, 3.331, 2.873], [0.947, 10.177, 6.631], [10.759, 7.088, 8.658], [6.282, 3.734, 9.95], [7.295, 5.201, 7.042], [3.271, 6.142, 9.244], [10.359, 5.337, 5.928], [2.575, 6.7, 5.927], [8.714, 1.319, 1.314], [7.062, 9.075, 9.786], [4.878, 5.405, 4.179], [1.361, 0.903, 0.767], [9.947, 10.214, 9.601], [8.273, 4.673, 2.489], [8.44, 6.246, 10.609]], "O": [[7.232, 9.219, 5.395], [2.404, 8.799, 6.013], [0.99, 5.219, 2.455], [7.651, 2.744, 2.783], [7.072, 2.007, 0.232], [10.673, 1.054, 2.396], [1.122, 6.035, 7.356], [7.794, 1.774, 7.227], [6.188, 3.753, 7.926], [3.456, 8.824, 1.732], [5.052, 1.963, 9.533], [1.738, 2.892, 1.319], [3.052, 9.839, 8.508], [8.22, 10.01, 8.373], [5.87, 8.715, 8.223], [3.256, 0.353, 10.74], [8.373, 10.367, 0.156], [3.381, 4.846, 5.674], [10.311, 5.624, 10.015], [0.237, 9.003, 8.186], [5.578, 9.808, 0.131], [4.897, 0.395, 7.324], [9.145, 6.111, 4.362], [9.724, 3.326, 9.043], [4.417, 6.013, 1.972], [10.268, 1.203, 10.691], [3.753, 2.881, 7.567], [9.215, 8.457, 3.43], [3.821, 7.101, 4.367], [4.359, 2.675, 1.206], [9.669, 3.785, 3.963], [6.738, 5.755, 3.262], [6.427, 6.459, 5.769], [1.621, 2.072, 9.699], [8.263, 0.14, 2.99], [9.273, 6.271, 1.687], [0.513, 3.57, 6.451], [9.949, 9.641, 5.736], [0.827, 6.516, 4.838], [9.489, 1.264, 5.312], [1.228, 10.595, 4.634], [5.315, 0.739, 2.546], [6.88, 7.496, 0.251], [4.196, 2.047, 5.124], [3.787, 7.032, 7.527], [0.866, 8.726, 2.938], [9.262, 6.356, 7.245], [1.827, 2.571, 4.111], [6.332, 8.456, 2.973], [0.909, 9.841, 10.795], [6.729, 0.978, 5.216], [1.75, 7.422, 9.693], [10.307, 0.542, 7.867], [6.333, 3.759, 5.363], [4.172, 7.49, 10.353], [2.077, 4.818, 10.336], [7.377, 4.673, 0.671], [9.813, 3.409, 1.268], [3.821, 4.02, 3.202], [7.346, 5.494, 9.066], [1.978, 1.099, 6.971], [9.148, 8.041, 9.777], [4.618, 4.806, 10.243], [2.564, 0.409, 2.506], [8.753, 3.997, 6.298], [4.467, 9.87, 4.746]], "Zr": [[7.596, 7.468, 4.314], [8.02, 2.581, 4.752], [9.809, 2.418, 7.366], [4.433, 9.277, 7.028], [2.814, 9.07, 10.463], [6.293, 10.349, 3.819], [2.704, 9.487, 3.673], [10.706, 6.953, 3.049], [8.285, 10.64, 6.491], [3.374, 4.42, 1.14], [0.297, 3.669, 10.409], [5.181, 7.737, 1.413], [3.704, 1.984, 3.191], [3.226, 1.225, 8.715], [2.464, 2.945, 6.016]]}}, "structure_relaxed_by_dft": {"cubic_cell_side_angstrom": 10.775, "positions_angstrom": {"Hf": [[5.27, 0.973, 0.468], [5.589, 2.192, 6.71], [10.171, 10.213, 3.751], [0.443, 3.284, 2.878], [0.957, 10.155, 6.629], [10.712, 7.063, 8.623], [6.261, 3.726, 9.921], [7.261, 5.2, 7.017], [3.272, 6.107, 9.21], [10.313, 5.319, 5.89], [2.549, 6.687, 5.897], [8.688, 1.328, 1.319], [7.049, 9.051, 9.768], [4.86, 5.416, 4.16], [1.376, 0.893, 0.771], [9.931, 10.191, 9.588], [8.245, 4.657, 2.48], [8.408, 6.223, 10.571]], "O": [[7.214, 9.178, 5.39], [2.392, 8.767, 5.972], [1.002, 5.171, 2.407], [7.622, 2.731, 2.779], [7.05, 1.998, 0.234], [10.645, 1.071, 2.412], [1.089, 6.029, 7.298], [7.769, 1.769, 7.223], [6.171, 3.75, 7.902], [3.435, 8.79, 1.717], [5.049, 1.958, 9.49], [1.699, 2.875, 1.301], [3.008, 9.808, 8.448], [8.208, 9.991, 8.372], [5.876, 8.691, 8.185], [3.252, 0.346, 10.695], [8.35, 10.342, 0.175], [3.383, 4.852, 5.648], [10.275, 5.599, 9.972], [0.241, 8.978, 8.174], [5.55, 9.771, 0.131], [4.873, 0.39, 7.309], [9.116, 6.078, 4.311], [9.67, 3.3, 9.032], [4.375, 5.998, 1.979], [10.25, 1.213, 10.679], [3.747, 2.897, 7.554], [9.196, 8.432, 3.415], [3.786, 7.122, 4.334], [4.301, 2.643, 1.195], [9.635, 3.77, 3.975], [6.707, 5.756, 3.224], [6.368, 6.436, 5.723], [1.615, 2.064, 9.656], [8.246, 0.148, 3.006], [9.248, 6.248, 1.67], [0.513, 3.57, 6.429], [9.93, 9.596, 5.734], [0.827, 6.467, 4.782], [9.468, 1.252, 5.32], [1.238, 10.572, 4.633], [5.323, 0.734, 2.532], [6.855, 7.468, 0.252], [4.2, 2.041, 5.131], [3.772, 7.021, 7.496], [0.864, 8.716, 2.919], [9.203, 6.357, 7.198], [1.839, 2.563, 4.094], [6.319, 8.441, 2.958], [0.904, 9.802, 10.771], [6.712, 0.962, 5.228], [1.745, 7.382, 9.65], [10.291, 0.539, 7.856], [6.33, 3.751, 5.344], [4.167, 7.464, 10.313], [2.063, 4.796, 10.288], [7.349, 4.654, 0.669], [9.754, 3.397, 1.285], [3.851, 3.987, 3.2], [7.316, 5.482, 9.037], [1.964, 1.124, 6.944], [9.117, 8.017, 9.75], [4.598, 4.789, 10.232], [2.566, 0.399, 2.489], [8.722, 3.987, 6.295], [4.461, 9.857, 4.738]], "Zr": [[7.573, 7.443, 4.292], [7.991, 2.563, 4.745], [9.788, 2.413, 7.346], [4.428, 9.234, 6.984], [2.806, 9.033, 10.409], [6.295, 10.323, 3.807], [2.709, 9.429, 3.671], [10.687, 6.931, 3.005], [8.262, 10.592, 6.493], [3.335, 4.412, 1.158], [0.291, 3.659, 10.391], [5.164, 7.71, 1.408], [3.711, 1.96, 3.196], [3.216, 1.224, 8.681], [2.465, 2.954, 6.001]]}}, "run_times": ["melt and quench on the learned potential PET-MAD-S 1.6, 6 runs (99 to 102 atoms): 3,356 to 9,513 s each on 4 vCPUs (AMD EPYC, Intel Xeon).", "r²SCAN+rVV10 relaxation in VASP, 6 runs (99 to 102 atoms): 248 to 521 s each on 16 vCPUs (AMD EPYC, Intel Xeon).", "r²SCAN response to a field in VASP, 4 runs (99 to 102 atoms): 916 to 1,454 s each on 16 vCPUs (Intel Xeon).", "r²SCAN+rVV10 force constants in VASP, 4 runs (99 to 102 atoms): 518 to 755 s each on 16 vCPUs (AMD EPYC, Intel Xeon).", "r²SCAN+rVV10 elastic constants in VASP, 6 runs (99 to 102 atoms): 840 to 8,031 s each on 16 vCPUs (AMD EPYC, Intel Xeon).", "HSE06 levels in VASP, 4 runs (99 to 102 atoms): 173 to 341 s each on 16 vCPUs (AMD EPYC, Intel Xeon).", "r²SCAN optical spectrum in VASP, 4 runs (99 to 102 atoms): 589 to 1,135 s each on 16 vCPUs (AMD EPYC, Intel Xeon)."]}